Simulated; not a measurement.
{"formula": "SrLaCoMnO6", "space_group": "Cm", "property": "band gap and magnetic moments under pressure", "method": {"name": "r²SCAN+U (U = 2.3 eV on Co and 1.7 eV on Mn), from cells of slightly less and more volume with the shape and atoms relaxed, at 0 K", "program": "dft", "known_error": "In our tests of r²SCAN on nine mostly stiff crystals without moments, the gap's dE/d ln V was on average 1.0 eV from the measured one and its dE/dP 7 meV per GPa, though a soft crystal's error per GPa can be many times that, and those tests say nothing of a magnet's slopes."}, "notes": ["The remaining notes are on the crystal's structure and ground state.", "In our tests on oxides, the gap in r²SCAN with a U missed measured ones by 0.5 eV on average, and was about as often too wide as too narrow.", "r²SCAN+U can choose the wrong magnetic order, or give one to a crystal that really has none.", "With a U, an order of the d orbitals can distort a crystal far more than it really does."], "caution": "Some of these results are doubtful; see the notes after them.", "values": {"gap_slope_with_pressure_meV_per_GPa": null, "gap_slope_with_log_volume_eV": null, "least_direct_gap_slope_with_log_volume_eV": 0.62, "log_moment_slope_with_log_volume": 0.18, "hydrostatic_bulk_modulus_GPa": 180}, "structure": {"cell": {"a": 9.308, "b": 5.502, "c": 5.547, "beta": 126.2}, "sites": [["Sr", "2a", 0, 0, 0], ["La", "2a", 0.4992, 0, 0.4943], ["Co", "2a", 0.2497, 0, 0.7506], ["Mn", "2a", 0.7498, 0, 0.2503], ["O", "2a", 0.0009, 0, 0.5443], ["O", "2a", 0.4989, 0, 0.9449], ["O", "4b", 0.2237, 0.2607, 0.4689], ["O", "4b", 0.2761, 0.2529, 0.0386]], "relaxed_in": "r²SCAN+U (U = 2.3 eV on Co and 1.7 eV on Mn)", "starting_structure": "a calculated one from the Alexandria database"}, "ground_state": {"method": "r²SCAN+U", "program": "dft", "energy_above_hull_meV_per_atom": 0, "band_gap_eV": 1.26, "magnetic_order": "antiferromagnetic", "kind_of_order_is_decided_in_this_method": false}, "notes_on_the_results": {"notes": ["With 2% less and more volume (steps of 0.02 in ln V), and the shape and atoms relaxed, in the same magnetic order, the pressure changes by +3.77 and −3.42 GPa, which is a bulk modulus of 180 GPa. Each 1% of volume changes a by 0.27%, b by 0.38% and c by 0.35%, and the angles too.", "The r²SCAN+U gap changes by −24 meV when squeezed and by +15 meV when stretched. Those make no single slope, as the bottom of the conduction bands moves to another k-point when squeezed. The squeezed side alone gives a dE/d ln V of 1.22 eV and the stretched side 0.77, and neither counts as a result.", "The least direct gap changes by −15 meV when squeezed and by +10 meV when stretched, so its dE/d ln V is 0.62 eV and its dE/dP is −3.5 meV per GPa.", "The integral of the spin density's size, which is 0.70 μB per atom, changes by −0.35% when squeezed and by +0.37% when stretched, so d ln m/d ln V is 0.18.", "Its elastic constants didn't settle whether the structure is mechanically stable, and these results are for it with its symmetry kept.", "A slope of under 1 eV in the volume is within the method's error, so even its sign is unsure.", "The remaining notes are on the crystal's structure and ground state.", "The crystal's relaxation began in space group F-43m with 10 atoms in the primitive cell, and didn't keep that symmetry."]}, "run_times": {"this_property": ["r²SCAN+U relaxation in a fixed cell, 7 runs (40 atoms, 100 k-points, spin-polarised): from 2.4 min (2 steps) to 5.6 min (5 steps) on 16 vCPUs (AMD EPYC), summing to 33 min.", "r²SCAN+U single point with band energies, 3 runs (40 atoms, 100 k-points, spin-polarised): from 78 s (bands at 48 k-points) to 1.8 min (bands at 49 k-points) on 16 vCPUs (AMD EPYC), summing to 4.5 min.", "Together these used 9.9 vCPU-hours."]}}